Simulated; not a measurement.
{"formula": "MgSc2S4", "space_group": "Pnma", "property": "effective masses", "method": {"name": "r²SCAN without spin–orbit coupling or phonons, as the bare bands' conductivity masses, averaged over each edge's carriers at 300 K", "program": "The DFT code and BoltzTraP2 26.3.1", "known_error": "In our tests against HSE06 with spin–orbit coupling, r²SCAN's mean masses were 8% off for the electrons of 12 semiconductors and 13% off for the holes of nine, which were mostly too light."}, "notes": ["A carrier's mass is the harmonic mean over directions.", "The distance to the next band is the least at one k-point, among the states within 0.1 eV of the edge.", "The remaining notes are on the crystal's structure and ground state.", "The gap in r²SCAN is typically 20 to 30% too narrow, by our tests."], "structure": {"cell": {"a": 12.757, "b": 7.43, "c": 6.304}, "sites": [["Mg", "4c", 0.0973, 0.25, 0.4222], ["Sc", "4a", 0, 0, 0], ["Sc", "4c", 0.2654, 0.25, 0.9966], ["S", "4c", 0.089, 0.25, 0.7976], ["S", "4c", 0.4249, 0.25, 0.2494], ["S", "8d", 0.1715, 0.5015, 0.2277]], "relaxed_in": "r²SCAN", "starting_structure": "a calculated one from the Alexandria database"}, "values": {"electron_mass_mₑ": 1.0, "electron_masses_by_direction_mₑ": {"along b": 0.46, "along a": 1.7, "along c": 4.4}, "electron_density_of_states_mass_mₑ": 1.6, "effective_density_of_conduction_states_at_300_K_per_cm3": 5e+19, "conduction_bottom_at": "Γ", "distance_to_the_next_conduction_band_eV": 0.0, "hole_mass_mₑ": 0.6, "hole_masses_by_direction_mₑ": {"along a": 0.36, "along b": 0.75, "along c": 1.2}, "hole_density_of_states_mass_mₑ": 0.65, "effective_density_of_valence_states_at_300_K_per_cm3": 1.3e+19, "valence_top_at": "Γ", "distance_to_the_next_valence_band_eV": 0.03}, "ground_state": {"method": "r²SCAN", "program": "dft", "energy_above_hull_meV_per_atom": 65, "magnetic_order": "none"}, "notes_on_the_results": {"notes": ["The remaining notes are on the crystal's structure and ground state.", "The crystal lies 65 meV per atom above another structure of this formula, a measured one (COD 1536490) in space group Fd-3m."]}, "run_times": {"this_property": ["r²SCAN single point with band energies, 6 runs (28 atoms, 18 k-points): from 14 s (bands at 27 k-points) to 66 s (bands at 320 k-points) on 16 vCPUs (Intel Xeon), summing to 4.1 min.", "BoltzTraP2, band interpolation and Boltzmann transport (28 atoms, 11 bands, 485 irreducible k-points): 12 s on 4 vCPUs (AMD EPYC).", "Together these used 66 vCPU-minutes."]}}